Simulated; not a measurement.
{"formula": "KTl2VCl6", "space_group": "R-3", "property": "electric field gradients and quadrupole couplings", "method": {"name": "r²SCAN+U+rVV10 (U = 1 eV on V)", "program": "dft", "known_error": "In our tests on 74 crystals, none a known magnet or with a U, 83 quadrupole couplings lay typically 10% from the measured ones, but small ones can be far off, and in four salts with nearly degenerate d orbitals Fe's Mössbauer splittings were mostly 1.6 to 3 times too large."}, "notes": ["The gradients are for atoms at rest. Vzz is the tensor's principal value of largest size. A coupling is the size of eQVzz/h, for the isotope's tabulated quadrupole moment Q (Stone, IAEA, INDC(NDS)-0833, 2021).", "Spin–orbit coupling is left out, which can move the gradients at and beside Tl. In our tests it moved some heavy elements' by next to nothing, and Bi's in Bi₂Se₃ by over half.", "We haven't compared a gradient at Tl with measurement, so the known error doesn't cover it.", "The gradients are those of the magnetic state, whose order, uneven filling of the orbitals or slight distortion can give a site a gradient or an asymmetry that the structure's symmetry forbids. Where it makes a site's atoms differ, the largest is given. An NQR line leaves out the hyperfine field of that order, which would split it.", "The remaining notes are on the crystal's structure and ground state.", "In our tests on five chlorides and bromides, the gap in r²SCAN with a U was up to 1.5 eV too narrow.", "r²SCAN+U+rVV10 can choose the wrong magnetic order, or give one to a crystal that really has none."], "caution": "The crystal's structure or ground state is in some doubt; see the notes after the results.", "values": {"sites": {"K": {"Vzz_1e21_V_per_m2": 1.61, "asymmetry": 0.0, "isotope": "39K", "quadrupole_coupling_size_MHz": 2.35, "highest_NQR_line_MHz": 1.18}, "Tl": {"Vzz_1e21_V_per_m2": 2.6, "asymmetry": 0.0}, "V": {"Vzz_1e21_V_per_m2": 7.41, "asymmetry": 0.0, "isotope": "51V", "quadrupole_coupling_size_MHz": 9.31, "highest_NQR_line_MHz": 2.0}, "Cl": {"Vzz_1e21_V_per_m2": 7.66, "asymmetry": 0.5, "Vzz_axis": "towards a neighbouring V", "isotope": "35Cl", "quadrupole_coupling_size_MHz": 15.1, "highest_NQR_line_MHz": 7.88}}}, "structure": {"cell": {"a": 7.691, "c": 16.364}, "sites": [["K", "3a", 0, 0, 0], ["Tl", "6c", 0, 0, 0.2582], ["V", "3b", 0, 0, 0.5], ["Cl", "18f", 0.052, 0.2762, 0.584]], "relaxed_in": "r²SCAN+U+rVV10 (U = 1 eV on V)", "starting_structure": "a calculated one from the Alexandria database"}, "ground_state": {"method": "r²SCAN+U+rVV10", "program": "dft", "energy_above_hull_meV_per_atom": 20, "magnetic_order": "ferromagnetic", "kind_of_order_is_decided_in_this_method": false}, "notes_on_the_results": {"notes": ["By Löwdin's projections, Cl's p orbital along the axis of Vzz holds 1.76 electrons, and the two across it 1.88 each on average. These counts move charge from anions to cations, so they compare only between sites with like neighbours, and to about 0.03 electron. In our tests an imbalance of under 0.2 electron followed the gradient poorly.", "The remaining notes are on the crystal's structure and ground state.", "The magnetic order is undecided, since the lowest states are too close to rank with confidence. The spins lie 7.0 Å or more apart and hardly couple, so they would be paramagnetic at all but the lowest temperatures.", "The gap depends on the order: in r²SCAN+U+rVV10 and on the same k-points, another state, with opposed spins and no net moment, has a gap that is 0.12 eV wider.", "The electrons with a U may settle in several states, and this is the lowest that a search found in this cell."]}, "run_times": {"this_property": ["r²SCAN+U+rVV10 single point with electric field gradients (10 atoms, 6×6×6 k-mesh, spin-polarised): 23 s on 16 vCPUs (Intel Xeon).", "r²SCAN+U+rVV10 single point (10 atoms, 6×6×6 k-mesh, spin-polarised): 28 s on 16 vCPUs (Intel Xeon).", "Together these used 14 vCPU-minutes."]}}